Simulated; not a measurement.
{"formula": "La2YRhO6", "space_group": "P2_1/c", "property": "point defect", "of": {"defect": "La on Y's site"}, "method": {"name": "r²SCAN supercell at one k-point, searched from several starting structures in PBEsol, relaxed in VASP, given its energies by single points in our DFT code, corrected for its size, and set against HSE06's band edges", "program": "VASP 6.6.1 for the supercells' structures, with our DFT code for their energies, our DFT code for the band edges and the permittivity, and pydefect 0.10.1 for the correction", "known_error": "This sort of defect wasn't checked systematically, but donors' levels deeper than 0.1 eV were 0.4 eV from measured ones on average, and anion vacancies' 0.6 eV; formation energies were 0.5 eV off for Schottky and Frenkel pairs, nearly all in halides, and a like calculation of neutral oxygen vacancies was 0.8 eV off. All those tests but the oxygen vacancies' had VASP's energies for the supercells, and not our DFT code's. The cells weren't relaxed again in our DFT code, which would usually change the energies only slightly."}, "notes": ["Charges from +2 to −2 were calculated, in a supercell of 80 atoms whose images lie 11.4 Å apart. There, at one mean-value k-point, away from Γ, VASP relaxed 15 defect structures with PBEsol, and then, with r²SCAN, the best at each charge that the defect held. A relaxation stops, often at its first step in the second functional, once it is predicted to gain under 4 meV more in the first or 8 meV in the second, and that gain is counted. One that runs out of steps may have up to 50 meV left. The size correction (after Kumagai and Oba) uses a static permittivity of 21 to 23 by axis.", "Where La has a partly filled d or f shell, its levels are less sure, since r²SCAN misplaces such a shell.", "O₂ is taken as no richer than at 1000 K and 1 bar, and all else is at 0 K.", "An electron that might trap itself beside it wasn't sought. Only the nearest neighbours are listed, so longer bonds may be left out. In such a compound of Rh, HSE06's gap may be too wide as well as too narrow, and the levels' depths err with it. The edges' error also passes into the formation energies of charged states, and of those with a shallow or localised carrier.", "The remaining notes are on the crystal's structure and ground state.", "In our tests on compounds of Rh, Ir, Pd, Pt or Au with oxygen or a halogen, the gap in r²SCAN was typically 30 to 50% narrower than HSE06's, which may itself be too wide."], "caution": "Some of these results are doubtful; see the notes after them.", "values": {"host_band_gap_eV": 3.63, "stable_charges": [0], "transition_levels": [], "formation_energy_with_fermi_level_at_valence_band_top_eV": {"0": 1.0}, "formation_energy_with_fermi_level_in_mid_gap_eV": 1.0, "growth_for_these_energies": {"favours_the_defect": "most", "chemical_potentials_from_elements_at_0_K_eV": {"La": -6.47, "Y": -6.94}, "in_equilibrium_with": ["the phases into which the crystal would decompose, in its place", "solid La₂O₃ from the Materials Project", "solid Y₂O₃ from the Materials Project"]}}, "structure": {"cell": {"a": 5.712, "b": 5.904, "c": 9.88, "beta": 124.25}, "sites": [["La", "4e", 0.2673, 0.0536, 0.7509], ["Y", "2a", 0, 0, 0], ["Rh", "2d", 0.5, 0, 0.5], ["O", "4e", 0.1536, 0.0382, 0.2612], ["O", "4e", 0.2649, 0.6949, 0.0554], ["O", "4e", 0.3678, 0.2098, 0.0563]], "relaxed_in": "r²SCAN", "starting_structure": "a calculated one from the Alexandria database"}, "ground_state": {"method": "r²SCAN", "program": "our DFT code", "energy_above_hull_meV_per_atom": 32, "magnetic_order": "none"}, "notes_on_the_results": {"notes": ["Aligned by the mean electrostatic potential, HSE06's valence-band top lies 0.99 eV below r²SCAN's, and its conduction-band bottom 0.57 eV above r²SCAN's, whose gap is 2.07 eV with the supercell's settings. Unless it is said below, a deep level stays put while those edges move, so its depth changes by that edge's shift.", "The formation energies and levels are from single points in our DFT code with r²SCAN, at the same k-point, on the structures that VASP relaxed: the perfect cell's and the defect's at charges of +1 and 0, and also as the trapped hole distorts it. The elements' energies are our DFT code's too, as the chemical potentials are. The structures, the spins, the orbitals that decide which states count and the relaxation that follows a capture are VASP's. So are r²SCAN's own gap and band edges above, and the energy by which the perfect crystal traps a carrier, which therefore compares only roughly with the energies here.", "At a charge of 0, it has 6 O at 2.31 to 2.34 Å, where Y had 6 O at 2.22 Å. At a charge of +1 the defect has the localised hole. 71% of its orbital is on one Rh, with 6% on one O nearby. The Rh's 6 bonds to O, of 2.04 to 2.09 Å, shorten by between 0.01 and 0.08 Å.", "These energies put the crystal 32 meV per atom above its competing phases of other formulas, so it is taken as level with them, which narrows the chemical potentials' range or fixes them.", "The following capture's numbers are only for information, and aren't settled, since the energy of one of its two charges isn't. At a charge of +1 the defect can capture an electron from the conduction-band bottom, which frees 3.09 eV. The atoms then move, by 2.2 amu^½ Å in mass-weighted distance, and give 0.64 eV to phonons, so the emission peaks at 2.45 eV. Of that relaxation, 0.25 eV is the correction for the cell's size, mostly for the ions' polarisation beyond it. The motion and its forces are only those within the cell. By the forces that set off that motion, the phonons' mean energy is 69 meV, and so the Huang–Rhys factor is 9.2. That makes the band 0.50 eV wide at half its height in the cold, and 0.53 eV at 300 K. The two states' parabolas cross 2.3 eV up, which is the classical barrier to capture without light. Any error in HSE06's gap passes into these energies.", "A hole traps itself beside it by 0.52 eV, and in the perfect crystal by 0.46 eV, both by VASP, so the defect hardly binds it, and the energy and levels at a charge of +1 aren't counted.", "These numbers aren't settled, and are only for information. With the Fermi level at the valence-band top, the formation energy came out at 0.46 eV at a charge of +1. A localised carrier's energy is from an orbital of the distorted cell without it, and moves with its band edge from r²SCAN to HSE06. Counted from the valence-band top, the runs put the level (+1/0) at 0.54 eV."]}, "run_times": {"this_property": ["Our DFT code, r²SCAN single point (20 atoms, 36 k-points): 19 s on 4 vCPUs (Intel Xeon).", "Our DFT code, HSE06 single point with band energies (20 atoms, 36 k-points, bands at 6 k-points): 3.5 min on 16 vCPUs (Intel Xeon).", "Our DFT code, r²SCAN single point with band energies (20 atoms, 80 k-points, bands at 4 k-points): 24 s on 4 vCPUs (Intel Xeon).", "Our DFT code, r²SCAN DFPT Γ-point phonons, permittivity and Born charges with their ground state (20 atoms, 60 k-points, further k-points of its own for the field's response): 96 s on 16 vCPUs (Intel Xeon).", "pydefect, finite-size charge corrections, 17 runs: 2 to 3 s each on 4 vCPUs, summing to 38 s.", "Our DFT code, r²SCAN single point, 4 runs (80 atoms, 1 k-point): from 30 s to 83 s (spin-polarised, charged cell) on 4 vCPUs (Intel Xeon), summing to 2.9 min.", "Our DFT code, r²SCAN single point with band energies (20 atoms, 80 k-points, bands at 14 k-points): 26 s on 4 vCPUs (Intel Xeon).", "Its runs, timed or not, include those on the perfect crystal, and any on an element, but not those behind its hull of competing phases."]}}